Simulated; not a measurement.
{"material": "amorphous Ta₅₀Ba₃₀Al₂₀ oxide", "nominal_atomic_percent": {"Al": 7.02, "Ba": 10.53, "O": 64.91, "Ta": 17.54}, "how_its_cells_were_made": "The learned potential PET-MAD-S 1.6 cooled 6 melts of about 98 atoms (starting temperature 4300 to 4500 K) at 95 to 99 K/ps, with its pressure corrected to DFT's, to 45% of their starting temperature, and then to 300 K in a few ps. VASP, in r²SCAN+rVV10 without spin, then relaxed each glass's atoms and volume at 0 K. Springs kept the hot anions from pairing. So fast a quench leaves more disorder than a real glass has, and the composition may really crystallise or unmix.", "cells": 6, "density": {"method": "The volume that VASP's r²SCAN+rVV10 gave after the learned potential's quench.", "known_error": "It was 4% from the measured density (root mean square) in 45 oxide glasses and dense films.", "g_per_cm3": 6.34}, "thermal_conductivity": {"method": "Calculated by the harmonic theory of Allen and Feldman, in r²SCAN+rVV10 without spin, by our plane-wave PAW DFT code. That relaxed each cell's atoms again at its volume, to 0.003 eV/Å, and found its force constants by perturbation theory, at 500 eV and Γ. They were interpolated to 4×4×4 wavevectors, with the long-ranged forces of the Born charges. A mode's diffusivity sums its couplings to the others by the heat flux, and we gave that sum's delta function a Gaussian's standard deviation of 1 to 1.1 meV, which is four spacings of the lower half of the modes. The modes have Bose–Einstein statistics, and the structure is frozen at every temperature. Anharmonicity, the long free paths of sound waves, any electrons' heat and a film's interfaces are left out.", "known_error": "It usually reads low, and it failed its check on films. For about 55 bulk oxide glasses at room temperature, it gave a median 0.8 of the measured value, and 0.65 to 1.1 for eight in ten. About a quarter of those were measured as diffusivities, which we multiplied by our own heat capacities. For 19 oxide and nitride films the median was 0.8 too, but that range was 0.5 to 1.6, and it predicted the changes between one laboratory's films no better than assuming none. In–Zn and In–Ga–Zn oxides read 0.45 to 0.75, and no oxide of Hf or Zr could be checked. Other temperatures are nearly unchecked, and the cold values can be much lower still, as Si₃N₄'s was at 100 K.", "numerical_tests": "In tests on three to fourteen oxide cells each, other k-points, a higher cutoff or HSE06 moved the value at 300 K by under 2%. Twice the atoms moved Al₂O₃'s by 2%, and SiO₂'s by −1 ± 8%. VASP's force constants, with our own sum, agreed within 3% in two cells.", "at_300_k_w_per_m_k": 0.536, "its_standard_error_over_the_cells": 0.02, "by_cell_at_300_k_w_per_m_k": {"1": 0.559, "2": 0.507, "3": 0.607, "4": 0.5, "5": 0.544, "6": 0.501}, "thermal_diffusivity_at_300_k_mm2_per_s": 0.265, "by_temperature_w_per_m_k": {"100 K": 0.301, "150 K": 0.389, "200 K": 0.453, "250 K": 0.501, "300 K": 0.536, "400 K": 0.583, "500 K": 0.611, "600 K": 0.627}}, "minimum_thermal_conductivity": {"method": "Cahill and Pohl's formula, for comparison, with the speeds of sound from Voigt's averages of VASP's r²SCAN+rVV10 elastic constants. For those a learned potential proposed how the ions follow a strain.", "known_error": "For about 75 oxides and nitrides, the value at 300 K was a median 1.0 times the measured one, and 0.7 to 1.6 for eight in ten. Such cells' Young's moduli average about a fifth under the measured ones, so the speeds are probably a tenth low.", "longitudinal_and_transverse_speeds_km_per_s": [3.9, 2.04], "at_300_k_w_per_m_k": 0.68, "at_high_temperature_w_per_m_k": 0.72}, "thermodynamics": {"method": "Our harmonic sums over the same r²SCAN+rVV10 modes of our DFT code, at constant volume.", "known_error": "They weren't checked against measurements. They leave out anharmonicity, expansion, the glass transition and the configurational entropy.", "heat_capacity_j_per_g_k": {"100 K": 0.15, "150 K": 0.209, "200 K": 0.256, "250 K": 0.292, "300 K": 0.319, "400 K": 0.355, "500 K": 0.377, "600 K": 0.39}, "vibrational_entropy_at_300_k_j_per_k_and_mole_of_atoms": 22.1, "zero_point_energy_mev_per_atom": 68.9}, "vibrations": {"method": "Our sums over the same harmonic r²SCAN+rVV10 modes and Allen–Feldman diffusivities of our DFT code, with the cells pooled. A participation ratio is 1 where all atoms share a mode's energy equally.", "known_error": "They weren't checked against measurements. In four cells of various glasses, VASP's wavenumbers agreed within about 5 cm⁻¹ (root mean square). So small a cell describes the lowest band poorly, and overstates a localised mode's participation ratio.", "columns": ["per cent of the modes", "their mean diffusivity in mm²/s", "per cent of the conductivity at 300 K", "their mean participation ratio at Γ", "per cent of the infrared intensity at Γ, by the Born charges of every cell"], "by_wavenumber_per_cm": {"0 to 50": [4.0, 0.542, 11.0, 0.18, 0.2], "50 to 100": [11.0, 0.376, 20.5, 0.21, 1.2], "100 to 150": [9.9, 0.29, 14.1, 0.28, 2.3], "150 to 200": [7.8, 0.211, 7.8, 0.35, 2.7], "200 to 250": [7.6, 0.22, 7.7, 0.36, 3.8], "250 to 300": [7.3, 0.25, 8.0, 0.35, 6.4], "300 to 350": [6.8, 0.259, 7.3, 0.33, 6.5], "350 to 400": [6.0, 0.225, 5.2, 0.3, 6.4], "400 to 450": [5.4, 0.182, 3.5, 0.25, 5.5], "450 to 500": [4.6, 0.163, 2.5, 0.21, 7.1], "500 to 550": [4.0, 0.165, 2.0, 0.17, 8.1], "550 to 600": [3.9, 0.195, 2.1, 0.17, 8.7], "600 to 650": [3.9, 0.183, 1.8, 0.17, 8.4], "650 to 700": [3.7, 0.209, 1.7, 0.19, 9.5], "700 to 750": [3.3, 0.242, 1.6, 0.2, 8.5], "750 to 800": [2.9, 0.262, 1.3, 0.19, 6.5], "800 to 850": [2.5, 0.242, 0.9, 0.16, 3.6], "850 to 900": [2.9, 0.143, 0.6, 0.12, 2.4], "900 to 950": [2.3, 0.097, 0.3, 0.09, 1.9], "950 to 1000": [0.3, 0.044, 0.0, 0.05, 0.3]}}, "dielectric_response": {"method": "Perturbation theory in r²SCAN+rVV10 by our DFT code, on a shifted 2×2×2 mesh, with the ions' part from the harmonic modes at Γ. One soft mode can dominate that part in a cell, so these are medians over every cell.", "known_error": "These weren't themselves checked against measurements. In 356 oxide cells both constants were a median 2% above those of a method in VASP, whose static constant erred by about 25% against measured oxides. That one was 1.6 to 1.8 times too high for five of nine films with much La or Zr, and only 0.4 to 0.6 of the four highest measured constants, those of Nb₂O₅, SrTa₂O₆, LaLuO₃ and a bismuth borate.", "electronic_dielectric_constant": 3.48, "static_dielectric_constant": 13.3, "mean_born_charges_e": {"Al": 2.96, "Ba": 2.82, "O": -2.17, "Ta": 5.14}}, "run_times": ["r²SCAN+rVV10 relaxation, perturbation theory with a field and Allen–Feldman sums in our DFT code, 6 runs (97 to 100 atoms): 552 to 750 s each on 16 vCPUs (AMD EPYC)."]}